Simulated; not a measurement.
{"material": "amorphous Sb₂₃Ge₁₀Se₆₇", "nominal_atomic_percent": {"Ge": 10.0, "Sb": 23.0, "Se": 67.0}, "how_its_cells_were_made": "A learned potential (a NEP) cooled 6 melts of about 100 atoms (starting temperature 1200 K) at 0.7 K/ps, under 0.3 GPa, and another, PET-MAD, annealed them. VASP, in r²SCAN+rVV10 without spin, then relaxed each glass's atoms and volume at 0 K. The melts were cooled under a load, which was chosen to bring six trial glasses near their measured densities. So fast a quench leaves more disorder than a real glass has, and the composition may really crystallise or unmix.", "cell": "Number 3 of 6. One cell's values scatter about the glass's.", "atoms_in_the_cell": {"Ge": 10, "Sb": 22, "Se": 65}, "structure": {"method": "A learned potential's quench, last relaxed in r²SCAN+rVV10 by our DFT code.", "cubic_cell_side_angstrom": 14.313, "positions_angstrom": {"Ge": [[14.27, 4.48, 9.81], [12.75, 10.02, 11.85], [8.96, 5.3, 4.99], [9.24, 14.23, 0.81], [5.96, 1.23, 2.0], [12.5, 14.24, 6.96], [13.12, 12.73, 9.63], [6.14, 8.46, 7.85], [3.46, 1.33, 7.26], [7.96, 7.4, 10.8]], "Sb": [[11.16, 6.47, 1.94], [1.82, 6.46, 14.04], [13.55, 9.01, 0.68], [7.16, 8.16, 3.75], [6.75, 0.47, 9.33], [3.63, 14.15, 4.17], [11.77, 8.34, 5.01], [10.69, 11.81, 4.17], [2.66, 10.48, 12.06], [2.04, 6.54, 7.32], [12.21, 2.52, 1.24], [1.83, 4.69, 4.03], [10.03, 14.03, 11.12], [3.92, 3.06, 10.19], [3.76, 13.43, 13.99], [10.05, 1.79, 5.16], [1.86, 8.56, 4.11], [6.51, 11.4, 11.01], [10.47, 5.05, 9.41], [5.44, 6.29, 0.71], [9.3, 9.06, 14.0], [1.54, 2.02, 1.5]], "Se": [[10.86, 4.6, 3.73], [5.56, 13.25, 2.54], [0.98, 8.74, 6.58], [8.14, 9.06, 9.06], [14.0, 6.83, 9.42], [8.76, 6.73, 1.09], [0.24, 13.75, 8.03], [12.41, 4.96, 0.26], [1.84, 12.93, 12.32], [4.24, 8.7, 9.33], [9.28, 11.44, 12.46], [4.49, 2.29, 3.48], [12.24, 3.73, 10.76], [4.23, 3.55, 7.64], [4.09, 6.85, 12.85], [9.72, 1.29, 13.24], [11.3, 10.45, 6.39], [8.12, 10.72, 1.47], [3.54, 6.39, 5.13], [9.45, 7.37, 6.05], [6.78, 5.61, 4.07], [0.53, 3.25, 7.86], [1.76, 1.22, 5.59], [0.21, 6.62, 3.39], [13.23, 7.83, 12.61], [1.85, 8.93, 0.64], [8.28, 1.69, 2.2], [7.56, 12.38, 8.81], [3.43, 1.92, 13.43], [3.99, 11.04, 9.65], [4.64, 10.83, 13.63], [13.82, 2.53, 3.29], [6.32, 6.1, 7.72], [6.1, 13.87, 11.74], [11.1, 12.89, 8.36], [5.73, 9.4, 5.76], [8.55, 3.52, 6.46], [5.12, 14.24, 6.43], [11.84, 2.18, 6.99], [14.1, 1.77, 13.91], [0.12, 4.96, 6.26], [1.88, 13.75, 1.94], [10.63, 10.31, 10.81], [2.92, 11.71, 5.16], [8.3, 12.79, 4.5], [14.09, 10.3, 3.47], [7.55, 12.58, 0.16], [14.12, 10.6, 9.97], [12.31, 13.82, 4.61], [8.98, 1.74, 9.69], [12.65, 14.0, 11.56], [5.69, 2.18, 14.14], [7.05, 8.36, 12.78], [10.7, 9.5, 2.92], [0.65, 11.87, 5.07], [9.97, 6.44, 11.55], [12.0, 6.8, 8.14], [2.88, 0.8, 9.52], [13.07, 11.27, 13.82], [6.42, 5.72, 10.04], [3.17, 5.05, 1.47], [5.08, 8.41, 2.15], [8.8, 14.11, 6.35], [1.81, 4.35, 11.25], [11.11, 13.16, 1.67]]}}, "density": {"method": "The volume that VASP's r²SCAN+rVV10 gave after the learned potential's quench.", "known_error": "It was about 4% under the measured density in 32 chalcogenide glasses and films.", "g_per_cm3": 4.84}, "thermal_conductivity": {"method": "Calculated by the harmonic theory of Allen and Feldman, in r²SCAN+rVV10 without spin, by our plane-wave PAW DFT code. That relaxed the cell's atoms again at its volume, to 0.003 eV/Å, and found its force constants by perturbation theory, at 300 eV and Γ. They were interpolated to 4×4×4 wavevectors, with the long-ranged forces of the Born charges. A mode's diffusivity sums its couplings to the others by the heat flux, and we gave that sum's delta function a Gaussian's standard deviation of 0.36 meV, which is four spacings of the lower half of the modes. The modes have Bose–Einstein statistics, and the structure is frozen at every temperature. Anharmonicity, the long free paths of sound waves, any electrons' heat and a film's interfaces are left out.", "known_error": "It usually reads low, and it failed its check on changes. For about 35 chalcogenide glasses and films at room temperature, it gave a median of about 0.75 of the measured value, and 0.6 to 1.15 for eight in ten. Most bulk selenides read about 0.7, as did Ge₂Sb₂Te₅, the best-measured film, while one laboratory's films and two Te-rich glasses mostly read high. It followed the changes among bulk Ge–Ga–Se glasses, but among like tellurides it did worse than assuming none. Other temperatures are unchecked, and many such glasses soften or crystallise below 600 K.", "at_300_k_w_per_m_k": 0.143, "along_x_y_and_z_at_300_k_w_per_m_k": [0.143, 0.132, 0.153], "by_temperature_w_per_m_k": {"100 K": 0.13, "150 K": 0.137, "200 K": 0.14, "250 K": 0.142, "300 K": 0.143, "400 K": 0.144, "500 K": 0.144, "600 K": 0.144}}, "dielectric_response": {"method": "Perturbation theory in r²SCAN+rVV10 by our DFT code, on one shifted k-point, with the ions' part from the harmonic modes at Γ. One soft mode can dominate that part in a cell.", "known_error": "These weren't checked against measurements, and defect levels in a quenched cell's gap can inflate them. In 99 chalcogenide cells the electronic constant was a median 6% above that of a method in VASP, and the static one 9%. In this cell, the program warned that the k-points may be too few for this response.", "electronic_dielectric_constant": 9.66, "static_dielectric_constant": 18.6, "mean_born_charges_e": {"Ge": 2.61, "Sb": 3.08, "Se": -1.44}}, "run_times": ["r²SCAN+rVV10 relaxation, perturbation theory with a field and Allen–Feldman sums in our DFT code (97 atoms): 814 s on 16 vCPUs (AMD EPYC)."]}